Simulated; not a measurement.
{"formula": "CaLa4Ag5", "space_group": "P4/mmm", "property": "relaxed structure and formation energy", "method": {"name": "r²SCAN", "program": "dft", "known_error": "On alloys and other crystals with few anions or none in our tests, it missed measured formation enthalpies by 0.05 eV per atom and volumes by 1.5% on average. Its competing phases and elements may have used any of our builds. Put on one zero, their energies agreed within 0.13 meV per atom in nine of ten, but about one magnetic run in fifty ended in another state."}, "notes": ["A learned potential took the relaxation's first steps, and DFT finished it. No distortion of lower symmetry was looked for, except any that an order of spins or orbitals brings, so the crystal may be unstable against one.", "The hull is built from a list of measured and predicted phases of these elements, in the same method. Most of those were relaxed by a learned potential and then loosely by DFT, which in a few left the potential's cell as it was.", "In our tests the cohesive energies of 22 transition metals missed by 0.4 eV per atom on average, and a compound carries its elements' errors in proportion.", "The states at the Fermi level are averaged over about 0.1 eV.", "A label such as La1 counts that element's sites, in the structure's order.", "The formation energy is relative to fcc Ca, double hcp La and fcc Ag.", "Our list of phases has no other structure of this formula, so none was compared."], "structure": {"cell": {"a": 3.776, "c": 19.145}, "sites": [["Ca", "1a", 0, 0, 0], ["La", "2g", 0, 0, 0.196], ["La", "2g", 0, 0, 0.3992], ["Ag", "1d", 0.5, 0.5, 0.5], ["Ag", "2h", 0.5, 0.5, 0.0969], ["Ag", "2h", 0.5, 0.5, 0.2971]], "relaxed_in": "r²SCAN", "before_relaxation": {"source": "a calculated one from the Alexandria database", "space_group": "P4/mmm", "cell": {"a": 3.771, "c": 19.357}, "sites": [["Ca", "1a", 0, 0, 0], ["La", "2g", 0, 0, 0.196], ["La", "2g", 0, 0, 0.3991], ["Ag", "1d", 0.5, 0.5, 0.5], ["Ag", "2h", 0.5, 0.5, 0.0969], ["Ag", "2h", 0.5, 0.5, 0.2972]]}}, "values": {"formation_energy_eV_per_atom": -0.264, "energy_above_hull_meV_per_atom": 18, "cohesive_energy_eV_per_atom": 3.48, "band_gap_eV": 0.0, "states_at_fermi_level_per_eV_per_atom": 0.76, "unenhanced_sommerfeld_coefficient_mJ_per_K2_per_mol_of_atoms": 1.79, "density_g_per_cm3": 6.9, "volume_Å3_per_atom": 27.3, "magnetic_order": "none", "dimensions_of_bonding": 3, "is_polar": false, "nearest_neighbours_Å": {"Ca–Ag": 3.25, "La–Ag": 3.28}, "neighbours": {"Ca": "8 Ag at 3.25 Å, 2 La at 3.75 Å and 4 Ca at 3.78 Å", "La1": "8 Ag (4 at 3.28 and 4 at 3.30 Å), 1 Ca at 3.75 Å and 5 La (4 at 3.78 and 1 at 3.89 Å)", "La2": "8 Ag (4 at 3.29 and 4 at 3.31 Å) and 6 La (4 at 3.78, 1 at 3.86 and 1 at 3.89 Å)", "Ag1": "8 La at 3.29 Å and 6 Ag (4 at 3.78 and 2 at 3.88 Å)", "Ag2": "4 Ca at 3.25 Å, 4 La at 3.28 Å and 6 Ag (1 at 3.71, 4 at 3.78 and 1 at 3.83 Å)", "Ag3": "8 La (4 at 3.30 and 4 at 3.31 Å) and 6 Ag (4 at 3.78, 1 at 3.83 and 1 at 3.88 Å)"}, "lowest_mixture_of_other_formulas": [{"formula": "LaAg", "space_group": "Pnma", "share_of_atoms": 0.6, "formation_energy_eV_per_atom": -0.268, "structure_is_by_analogy": true}, {"formula": "CaLaAg2", "space_group": "Fm-3m", "share_of_atoms": 0.4, "formation_energy_eV_per_atom": -0.302, "structure_is_from": "the Materials Project"}], "energy_above_that_mixture_meV_per_atom": 18}, "notes_on_the_results": {"notes": ["The relaxed crystal is itself among the listed phases, one from Alexandria.", "No lower state came from starting with parallel or opposed spins."]}, "run_times": {"relaxation_and_ground_state": ["The learned potential PET-MAD, first guess at the structure, which DFT may not use (10 atoms): 13 s on 4 vCPUs (AMD EPYC).", "r²SCAN single point, 10 runs (10 atoms): from 12 s (128 k-points, light settings) to 46 s (128 k-points, spin-polarised, light settings) on 4 vCPUs (AMD EPYC), summing to 4.4 min.", "r²SCAN single point, 2 runs (20 atoms, spin-polarised, light settings): 18 s (81 k-points) and 20 s (64 k-points) on 16 vCPUs (AMD EPYC).", "r²SCAN relaxation (10 atoms, 144 k-points, 4 steps): 12 s on 16 vCPUs (AMD EPYC).", "r²SCAN single point with band energies (10 atoms, 162 k-points, bands at 111 k-points): 19 s on 16 vCPUs (AMD EPYC).", "Together these used 37 vCPU-minutes."]}}